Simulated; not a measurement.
{"subject": "A step of wet etching: the B–O bond of [B(OH)₂F–OSiH₃]⁻, attacked in water by water, with 3 further water molecules", "context": "The cluster is a free molecule that stands for one site of borosilicate glass, with no lattice to hold it. The etchant is met in rinses and every aqueous bath. Clusters and etchants are crossed systematically, so this needn't be a workable etch, and one step's rate isn't a film's etch rate.", "cluster_smiles": "O[B-:1](O)(F)[O:2][SiH3]", "etchant_smiles": "[OH2:3]", "numbered_atoms": "1 is the centre, 2 leaves it, and 3 or an atom like it attacks. Protons on N, O, S and halogens are free to move, so the names are of the starting forms.", "total_charge": -1, "method": {"search": "A learned potential (OrbMol-v2), with a correction for the solvent that we fitted to DFT, searched at random for the complexes, intermediates and saddles, with protons passing directly or by way of the other molecules. It kept only paths on which the named etchant breaks the named bond, though a water may bind the centre too, and which leave the cluster's other bonds whole. So an attack by another of the molecules, on another bond or on a capping group may be faster. Most of that search ran on a quicker network that we taught to copy the potential, which then refined the lowest. All structures are closed shells, so no path by way of radicals, or of the solid's own electrons and holes, was searched.", "structures_and_vibrations": "B3LYP-D4 in PySCF, in a C-PCM continuum of water with SMD's radii (but at least 2 Å for metals), then converged the lowest candidates, followed each saddle downhill to both its ends by relaxations in short steps, and gave the vibrations, by differences of its forces. Its basis is def2-SVP on H to F, and def2-TZVP on heavier atoms without the main groups' f functions, with diffuse functions on N, chalcogens and halogens. Every structure, vibration and energy here is from DFT or beyond. ", "energies": "Final energies are single points by PySCF, in the def2-TZVPD basis with density fitting, in SMD's continuum of water at 25 °C, with SMD18's radii for Br and I and at least 2 Å for each metal. Elements past Kr have def2's scalar-relativistic core potentials, and there is no other relativity, no spin–orbit coupling and no counterpoise correction. The second continuum is C-PCM, with 1.2 times the van der Waals radii (1.32 Å for H, and at least 2.4 Å for metals) and no surface tensions. The values in a vacuum are on the same structures. There most ions with two or more negative charges don't bind their last electrons, which only the basis holds in. CCSD(T) is a composite estimate of its basis limit in a vacuum, with ωB97M-V's solvation energy added: Hartree–Fock in quadruple zeta, MP2's correlation extrapolated from triple and quadruple zeta (both by PySCF), and Psi4's DLPNO-CCSD(T) less its local MP2 in triple zeta, with its normal cut-offs, but for a tight one on pairs and looser ones on triples. The bases are jun-cc-pV(n+d)Z for H, B to F and Al to Cl, cc-pwCVnZ for the d block, and aug-cc-pwCVnZ less its highest diffuse shell for the heavier p block, with core potentials from Cu on. The d block's outer cores and the heavier p block's d shells are correlated, and other cores are frozen. On 14 small reactions of ours, the local approximation was 0.014 eV (0.6% of their mean size) from canonical CCSD(T) on average, and at most 0.04 eV (3%), and bound every complex a little too weakly.", "charges_and_bond_orders": "Charges, Wiberg's bond orders (both in intrinsic atomic orbitals) and frontier levels are ωB97M-V's in SMD. Atoms are numbered by their lines in that point's own structure, and angles are in degrees.", "free_energies": "A free energy adds to each method's energy the zero-point and thermal terms of a rigid rotor and harmonic oscillator, with Grimme's free-rotor entropy for soft modes, at 1 mol/L. Each state is the lowest arrangement that was found for it, with no symmetry number or entropy of conformers, so values are for one bond. Changes of conformer and of hydrogen bonds, the moves of protons away from an intermediate's centre or within the reactants' and products' complexes, and a metal's uptake of water are all taken to be fast.", "barriers_and_rates": "The barrier is the largest rise in free energy along the path, from the separate reactants, their complex, or any intermediate that is reached before that rise's top. B3LYP-D4, with estimated thermal terms, judges which minima off the path are so reached. But where such a minimum seemed deep enough to raise the barrier, and its way in lay within about 30 kJ/mol of that top, ωB97M-V at 25 °C settles it for all methods. Every method's barrier is along the path that is lowest by ωB97M-V, which needn't be its own lowest. Rates are Eyring's, with no tunnelling or recrossing. The continuum is that of pure water at 25 °C at every temperature, which is a rough stand-in for a hot or concentrated bath, and its own entropy is counted in the energy. Bringing molecules together costs a gas's entropy here, so a barrier from the separate reactants probably grows too fast with temperature, by roughly 15 kJ/mol in 100 K, and these rates give no reliable activation energy."}, "known_errors": "These calculations missed their check against measurements, in every method. On 31 measured rates of molecules in water, ωB97M-V's barriers are 13 kJ/mol (17%) off on average, which is over a hundredfold in rate. It orders 49 of 53 clearly different pairs of molecules' rates rightly, but its differences are about as far off as the measured ones are large. Against 19 etch rates of Si, Ge and their compounds, each taken as one site's barrier, it's 27 kJ/mol (30%) off, and orders only 16 of 21 clear pairs rightly, so it doesn't predict selectivities. Its 22 activation energies are 30 kJ/mol (51%) too low on average. No molecule tested an oxidation, fluoride's attack on Si, or any bond of Si or Ge but Si–O, and nothing tested HfO₂, ZrO₂, a low-k film or any III–V compound but AlN. For four reactions of fluoroborates, ωB97M-V's barriers are 16 kJ/mol (17%) off on average. In our own tests, three new searches in place of the one, with an earlier and less thorough way of following them up, moved 102 barriers by 4 kJ/mol (6%) on average, 13 of them by over 10, and by at most 26. Converging and vibrating the structures again in a triple-zeta basis on every atom moved 21 smaller cases' barriers by 1.2 kJ/mol (1.4%) on average, and by at most 4. The forces leave out the grid's response. Adding it, on a finer grid, moved 34 structures' free energies by 0.3 kJ/mol on average (0.4% of a typical barrier), and by at most 3.", "separate_reactants": {"about": "The zero of every level is the cluster alone at 1 mol/L, and the etchant together with its waters at 13.8 mol/L, which is pure water's 55.3 shared among such clusters, each in the continuum.", "cluster": {"centre": "B2", "centre's_charge": 0.94, "centre's_neighbours": [{"atoms": "B2–O5", "group": "O(Si), which leaves", "length_ang": 1.477, "bond_order": 0.75, "charge": -0.94, "hydrogen_bonds_accepted": 0}, {"atoms": "B2–O1", "group": "OH", "length_ang": 1.452, "bond_order": 0.81, "charge": -0.83, "hydrogen_bonds_accepted": 0, "angle_from_the_leaving_atom": 112}, {"atoms": "B2–O3", "group": "OH", "length_ang": 1.452, "bond_order": 0.81, "charge": -0.83, "hydrogen_bonds_accepted": 0, "angle_from_the_leaving_atom": 112}, {"atoms": "B2–F4", "group": "F", "length_ang": 1.477, "bond_order": 0.63, "charge": -0.56, "hydrogen_bonds_accepted": 0, "angle_from_the_leaving_atom": 106}], "highest_filled_eV": -10.067, "lowest_empty_eV": 0.826}, "etchant_with_its_waters": {"molecules": "4 H₂O", "highest_filled_eV": -11.552}}, "mechanism": "dissociative: the bond breaks before the new group binds", "lowest_path_found": [{"point": "the reactants' complex", "molecules": "BSiH₅O₃F⁻ + 4 H₂O", "free_energy_at_25_C_kJ_per_mol": {"ωB97M-V": 9.1, "PBE0-D3(BJ)": 6.4, "r²SCAN-D4": 2.3, "LC-ωPBE-D3(BJ)": 13.0, "CCSD(T)": 11.4, "ωB97M-V in C-PCM": -0.7}, "energy_without_thermal_terms_by_ωB97M-V_kJ_per_mol": -44.6, "centre": "B2", "centre's_charge": 0.93, "centre's_neighbours": [{"atoms": "B2–O5", "group": "O(Si), which leaves", "length_ang": 1.474, "bond_order": 0.74, "charge": -0.91, "hydrogen_bonds_accepted": 1}, {"atoms": "B2–O1", "group": "OH", "length_ang": 1.457, "bond_order": 0.79, "charge": -0.78, "hydrogen_bonds_accepted": 1, "angle_from_the_leaving_atom": 109}, {"atoms": "B2–O3", "group": "OH", "length_ang": 1.459, "bond_order": 0.8, "charge": -0.78, "hydrogen_bonds_accepted": 1, "angle_from_the_leaving_atom": 112}, {"atoms": "B2–F4", "group": "F", "length_ang": 1.459, "bond_order": 0.67, "charge": -0.54, "hydrogen_bonds_accepted": 0, "angle_from_the_leaving_atom": 107}]}, {"point": "saddle 1", "what": "Between the two ends of its descents, B2–O5 breaks.", "unstable_mode_per_cm": "138i", "that_mode_mostly_changes": ["B2–O5"], "free_energy_at_25_C_kJ_per_mol": {"ωB97M-V": 64.5, "PBE0-D3(BJ)": 58.7, "r²SCAN-D4": 49.5, "LC-ωPBE-D3(BJ)": 72.1, "CCSD(T)": 67.9, "ωB97M-V in C-PCM": 54.7}, "energy_without_thermal_terms_by_ωB97M-V_kJ_per_mol": 20.6, "centre": "B2", "centre's_charge": 0.98, "centre's_neighbours": [{"atoms": "B2–O5", "group": "O(Si), which leaves", "length_ang": 2.314, "bond_order": 0.16, "charge": -1.01, "hydrogen_bonds_accepted": 2}, {"atoms": "B2–O1", "group": "OH", "length_ang": 1.366, "bond_order": 1.01, "charge": -0.78, "hydrogen_bonds_accepted": 0, "angle_from_the_leaving_atom": 100}, {"atoms": "B2–O3", "group": "OH", "length_ang": 1.367, "bond_order": 1.0, "charge": -0.77, "hydrogen_bonds_accepted": 0, "angle_from_the_leaving_atom": 99}, {"atoms": "B2–F4", "group": "F", "length_ang": 1.377, "bond_order": 0.79, "charge": -0.48, "hydrogen_bonds_accepted": 0, "angle_from_the_leaving_atom": 90}]}, {"point": "intermediate 1", "what": "an intermediate with the bond broken and nothing in its place", "molecules": "BH₂O₂F + SiH₃O⁻ + 4 H₂O", "free_energy_at_25_C_kJ_per_mol": {"ωB97M-V": 42.0, "PBE0-D3(BJ)": 27.6, "r²SCAN-D4": 24.2, "LC-ωPBE-D3(BJ)": 45.8, "CCSD(T)": 41.2, "ωB97M-V in C-PCM": 31.0}, "energy_without_thermal_terms_by_ωB97M-V_kJ_per_mol": -0.3, "centre": "B2", "centre's_charge": 1.04, "centre's_neighbours": [{"atoms": "B2–O5", "group": "O(Si), which leaves", "length_ang": 3.429, "bond_order": 0, "charge": -1.02, "hydrogen_bonds_accepted": 3}, {"atoms": "B2–O1", "group": "OH", "length_ang": 1.352, "bond_order": 1.06, "charge": -0.78, "hydrogen_bonds_accepted": 0, "angle_from_the_leaving_atom": 89}, {"atoms": "B2–O3", "group": "OH", "length_ang": 1.35, "bond_order": 1.05, "charge": -0.78, "hydrogen_bonds_accepted": 1, "angle_from_the_leaving_atom": 40}, {"atoms": "B2–F4", "group": "F", "length_ang": 1.369, "bond_order": 0.8, "charge": -0.47, "hydrogen_bonds_accepted": 0, "angle_from_the_leaving_atom": 156}], "imaginary_modes_counted_as_real_per_cm": ["13i"]}, {"point": "saddle 2", "what": "Between the two ends of its descents, B2–O8 forms.", "unstable_mode_per_cm": "239i", "that_mode_mostly_changes": ["B2–O8"], "free_energy_at_25_C_kJ_per_mol": {"ωB97M-V": 62.1, "PBE0-D3(BJ)": 53.4, "r²SCAN-D4": 45.7, "LC-ωPBE-D3(BJ)": 68.7, "CCSD(T)": 65.3, "ωB97M-V in C-PCM": 53.0}, "energy_without_thermal_terms_by_ωB97M-V_kJ_per_mol": 13.7, "centre": "B2", "centre's_charge": 0.98, "centre's_neighbours": [{"atoms": "B2–O5", "group": "O(Si), which leaves", "length_ang": 3.439, "bond_order": 0, "charge": -1.04, "hydrogen_bonds_accepted": 3}, {"atoms": "B2–O1", "group": "OH", "length_ang": 1.387, "bond_order": 0.95, "charge": -0.81, "hydrogen_bonds_accepted": 0, "angle_from_the_leaving_atom": 88}, {"atoms": "B2–O3", "group": "OH", "length_ang": 1.38, "bond_order": 0.97, "charge": -0.82, "hydrogen_bonds_accepted": 0, "angle_from_the_leaving_atom": 44}, {"atoms": "B2–F4", "group": "F", "length_ang": 1.39, "bond_order": 0.76, "charge": -0.5, "hydrogen_bonds_accepted": 0, "angle_from_the_leaving_atom": 158}, {"atoms": "B2–O8", "group": "OH₂", "length_ang": 1.973, "bond_order": 0.29, "charge": -0.71, "hydrogen_bonds_accepted": 0, "angle_from_the_leaving_atom": 87}]}, {"point": "the products' complex", "molecules": "BH₃O₃F⁻ + SiH₄O + 3 H₂O", "free_energy_at_25_C_kJ_per_mol": {"ωB97M-V": 18.3, "PBE0-D3(BJ)": 15.3, "r²SCAN-D4": 13.2, "LC-ωPBE-D3(BJ)": 19.8, "CCSD(T)": 19.4, "ωB97M-V in C-PCM": 14.8}, "energy_without_thermal_terms_by_ωB97M-V_kJ_per_mol": -29.8, "centre": "B2", "centre's_charge": 0.95, "centre's_neighbours": [{"atoms": "B2–O5", "group": "OH(Si), which leaves", "length_ang": 3.503, "bond_order": 0, "charge": -0.92, "hydrogen_bonds_accepted": 1}, {"atoms": "B2–O1", "group": "OH", "length_ang": 1.479, "bond_order": 0.73, "charge": -0.74, "hydrogen_bonds_accepted": 2}, {"atoms": "B2–O3", "group": "OH", "length_ang": 1.462, "bond_order": 0.78, "charge": -0.78, "hydrogen_bonds_accepted": 1}, {"atoms": "B2–F4", "group": "F", "length_ang": 1.443, "bond_order": 0.69, "charge": -0.54, "hydrogen_bonds_accepted": 0}, {"atoms": "B2–O10", "group": "OH", "length_ang": 1.463, "bond_order": 0.8, "charge": -0.79, "hydrogen_bonds_accepted": 1}]}], "barrier": {"at_25_C_kJ_per_mol": {"ωB97M-V": 64.5, "PBE0-D3(BJ)": 58.7, "r²SCAN-D4": 49.5, "LC-ωPBE-D3(BJ)": 72.1, "CCSD(T)": 67.9, "ωB97M-V in C-PCM": 55.3}, "range_over_the_methods_kJ_per_mol": 22.6, "that_range_as_percent_of_ωB97M-V's_barrier": 35, "by_ωB97M-V_it_runs": "from the separate reactants to saddle 1", "its_parts_by_ωB97M-V_kJ_per_mol": {"energy_in_a_vacuum": -43.4, "the_continuum": 63.9, "zero_point_energy": 2.4, "thermal_enthalpy": 0.6, "minus_T_times_entropy": 40.9}, "the_same_rise_by_the_structures'_B3LYP-D4_kJ_per_mol": 54.3}, "rates": [{"celsius": 25, "barrier_by_ωB97M-V_kJ_per_mol": 64.5, "log10_of_the_rate_per_second_in_pure_water": {"ωB97M-V": 1.5, "PBE0-D3(BJ)": 2.5, "r²SCAN-D4": 4.1, "LC-ωPBE-D3(BJ)": 0.2, "CCSD(T)": 0.9, "ωB97M-V in C-PCM": 3.1}}, {"celsius": 80, "barrier_by_ωB97M-V_kJ_per_mol": 73.0, "log10_of_the_rate_per_second_in_pure_water": {"ωB97M-V": 2.1, "PBE0-D3(BJ)": 2.9, "r²SCAN-D4": 4.3, "LC-ωPBE-D3(BJ)": 1.0, "CCSD(T)": 1.6, "ωB97M-V in C-PCM": 3.5}}, {"celsius": 160, "barrier_by_ωB97M-V_kJ_per_mol": 85.6, "log10_of_the_rate_per_second_in_pure_water": {"ωB97M-V": 2.6, "PBE0-D3(BJ)": 3.3, "r²SCAN-D4": 4.4, "LC-ωPBE-D3(BJ)": 1.7, "CCSD(T)": 2.2, "ωB97M-V in C-PCM": 3.8}}], "net_reaction": {"about": "That bond's reaction with the neutral reagent, between separate molecules in the continuum with no explicit water, each at 1 mol/L but for water, which is pure. Against eight measured equilibria, ωB97M-V's net reactions are 28 kJ/mol (109%) too favourable for the four in which HF replaces a borate's OH, and 6 (47%) off on average for the rest.", "smiles": "O + O[B-](O)(F)O[SiH3] >> O[B-](O)(O)F + O[SiH3]", "free_energy_at_25_C_kJ_per_mol": {"ωB97M-V": 6.8, "PBE0-D3(BJ)": 5.8, "r²SCAN-D4": 7.7, "LC-ωPBE-D3(BJ)": 6.5, "CCSD(T)": 7.3, "ωB97M-V in C-PCM": 9.4}, "energy_without_thermal_terms_by_ωB97M-V_kJ_per_mol": 20.6}, "starts_in_the_search": 9920, "series": ["B⁻–OSiH₃, with OH or F on the centre, in which what changes is the number of F groups on the centre", "[B(OH)₂F–OSiH₃]⁻ with each etchant"], "structures_ang": {"the separate cluster": ["O 1.169 1.120 1.586", "B -0.003 0.745 0.815", "O -0.904 1.884 0.831", "F -0.665 -0.413 1.450", "O 0.344 0.319 -0.556", "Si 0.036 -1.110 -1.281", "H 1.854 0.443 1.510", "H -1.678 1.711 0.278", "H 0.567 -1.031 -2.667", "H 0.700 -2.256 -0.601", "H -1.420 -1.412 -1.364"], "the reactants' complex": ["O 0.141 1.159 -1.252", "B 0.838 -0.117 -1.344", "O 1.931 -0.163 -0.378", "F 1.387 -0.282 -2.686", "O -0.133 -1.205 -1.129", "Si -0.967 -2.028 -2.277", "O -1.719 1.348 0.738", "O -0.049 2.493 2.584", "O 1.379 0.082 2.312", "O -0.958 -1.282 1.522", "H 0.763 1.901 -1.251", "H 2.440 -0.982 -0.471", "H -0.099 -2.965 -3.036", "H -2.009 -2.817 -1.574", "H -1.628 -1.115 -3.247", "H -1.652 0.439 1.102", "H -0.701 2.175 1.907", "H -1.079 1.322 -0.018", "H 0.381 3.261 2.177", "H 0.971 0.968 2.440", "H 1.607 0.044 1.351", "H -0.164 -0.889 1.952", "H -0.683 -1.346 0.578"], "saddle 1": ["O 1.823 0.552 1.392", "B 1.170 1.013 0.285", "O 1.843 1.066 -0.904", "F 0.053 1.800 0.456", "O -0.198 -0.801 -0.154", "Si 0.579 -2.077 -0.760", "O -1.605 -0.860 2.021", "O 0.216 0.380 3.579", "O -1.782 0.460 -1.800", "O 0.241 1.809 -2.978", "H 1.266 0.555 2.211", "H 1.291 1.397 -1.655", "H 0.781 -1.976 -2.239", "H -0.162 -3.359 -0.533", "H 1.936 -2.280 -0.165", "H -1.064 -0.887 1.160", "H -1.773 -1.785 2.251", "H -0.519 -0.076 3.086", "H -0.156 1.229 3.862", "H -1.194 -0.059 -1.156", "H -2.203 -0.210 -2.360", "H -0.570 1.355 -2.624", "H 0.026 2.753 -2.974"], "intermediate 1": ["O -2.671 0.857 -0.551", "B -2.066 1.695 0.320", "O -0.749 1.854 0.570", "F -2.908 2.488 1.052", "O 0.964 0.457 -0.703", "Si 2.252 1.103 -1.434", "O -1.056 -0.813 -1.821", "O 0.067 0.452 2.987", "O -0.884 -2.997 -0.045", "O 1.030 -1.412 1.120", "H -0.226 -0.358 -1.492", "H -0.083 1.294 0.022", "H 3.538 0.607 -0.854", "H 2.280 2.593 -1.321", "H 2.298 0.787 -2.894", "H -1.091 -1.638 -1.286", "H -2.067 0.230 -1.052", "H 0.447 -0.273 2.443", "H -0.260 1.075 2.311", "H -0.186 -2.500 0.451", "H -1.644 -3.029 0.556", "H 1.925 -1.769 1.219", "H 1.090 -0.704 0.400"], "saddle 2": ["O 1.833 0.630 -1.448", "B 0.719 1.328 -1.890", "O -0.193 1.945 -1.057", "F 0.928 1.994 -3.092", "O -0.790 0.568 1.106", "Si -1.755 1.049 2.303", "O -1.153 -1.499 -0.516", "O -0.332 -0.154 -2.661", "O 1.636 -0.282 1.146", "O 1.186 -2.852 0.341", "H 1.792 0.343 -0.508", "H -0.399 -2.083 -0.278", "H -2.978 0.197 2.435", "H -2.244 2.452 2.119", "H -1.078 1.016 3.637", "H -1.083 -0.740 0.135", "H -0.401 1.447 -0.211", "H -1.131 0.197 -3.086", "H -0.669 -0.707 -1.892", "H 0.691 0.078 1.256", "H 2.164 0.081 1.871", "H 1.473 -1.973 0.689", "H 1.784 -3.034 -0.400"], "the products' complex": ["O 0.586 0.659 1.202", "B 1.638 -0.218 0.644", "O 1.251 -0.663 -0.694", "F 2.852 0.544 0.472", "O -1.855 -0.303 0.904", "Si -2.704 0.007 -0.479", "O 0.722 1.163 -2.624", "O 0.019 2.834 -0.464", "O -0.545 -2.759 1.548", "O 1.861 -1.318 1.583", "H 0.760 0.881 2.128", "H 0.550 -1.329 -0.651", "H -3.943 -0.801 -0.397", "H -3.060 1.444 -0.592", "H -1.938 -0.386 -1.689", "H -0.943 0.102 1.019", "H 0.944 0.469 -1.948", "H 0.222 2.139 0.200", "H 0.237 2.386 -1.310", "H 0.338 -2.326 1.598", "H -1.139 -2.016 1.321", "H 1.566 1.377 -3.049", "H 2.581 -1.889 1.278"]}, "run_times": ["search by a learned potential (OrbMol-v2) plus a model of solvation, 3 runs (11 to 23 atoms): 103 to 1,647 s each on 16 vCPUs (AMD EPYC).", "convergence of saddles, with the descents to their ends, by B3LYP-D4 in C-PCM water, in PySCF, 2 runs (23 atoms): 502 to 542 s each on 8 vCPUs (AMD EPYC).", "relaxation of the lowest candidates by B3LYP-D4 in C-PCM water, in PySCF, 3 runs (23 atoms): 283 to 382 s each on 8 vCPUs (AMD EPYC).", "vibrations by B3LYP-D4 in C-PCM water, in PySCF, 5 runs (23 atoms): 408 to 560 s each on 16 vCPUs (AMD EPYC).", "relaxation of the lowest candidates by B3LYP-D4 in C-PCM water, in PySCF, 5 runs (3 to 12 atoms): 17 to 311 s each on 4 vCPUs (AMD EPYC).", "vibrations by B3LYP-D4 in C-PCM water, in PySCF, 5 runs (3 to 12 atoms): 7 to 235 s each on 4 vCPUs (AMD EPYC, Intel Xeon).", "search by a learned potential (OrbMol-v2) plus a model of solvation, 3 runs (3 to 8 atoms): 10 to 34 s each on 4 vCPUs (AMD EPYC).", "def2-TZVPD single points in PySCF, in four functionals in SMD water, and in ωB97M-V also in C-PCM and a vacuum, 10 runs (3 to 23 atoms): 18 to 602 s each on 4 vCPUs (AMD EPYC, Intel Xeon)."]}